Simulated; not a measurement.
{"formula": "Pd8Sb2As", "space_group": "C2/m", "property": "relaxed structure and formation energy", "method": {"name": "r²SCAN", "program": "dft", "known_error": "On compounds other than oxides and halides in our tests, it missed measured formation enthalpies by 0.06 eV per atom and volumes by 1.6% on average."}, "notes": ["A learned potential took the relaxation's first steps, and DFT finished it. No distortion of lower symmetry was looked for, except any that an order of spins or orbitals brings, so the crystal may be unstable against one.", "The values with spin–orbit coupling rest on a further run, with no atom moved. All the others leave it out.", "The hull is built from a list of measured and predicted phases of these elements, in the same method. Most of those were relaxed by a learned potential and then loosely by DFT, which in a few left the potential's cell as it was.", "In our tests the cohesive energies of 22 transition metals missed by 0.4 eV per atom on average, and a compound carries its elements' errors in proportion.", "The states at the Fermi level are averaged over about 0.1 eV.", "A label such as Pd1 counts that element's sites, in the structure's order.", "Our list of phases has no other structure of this formula, so none was compared."], "values": {"formation_energy_eV_per_atom": -0.401, "energy_above_hull_meV_per_atom": 26, "cohesive_energy_eV_per_atom": 4.11, "band_gap_eV": 0.0, "states_at_fermi_level_per_eV_per_atom": 0.3, "unenhanced_sommerfeld_coefficient_mJ_per_K2_per_mol_of_atoms": 0.71, "density_g_per_cm3": 10.72, "volume_Å3_per_atom": 16.48, "magnetic_order": "none", "formation_energy_with_spin_orbit_eV_per_atom": -0.393, "band_gap_with_spin_orbit_eV": 0.0, "states_at_fermi_level_with_spin_orbit_per_eV_per_atom": 0.31, "dimensions_of_bonding": 3, "is_polar": false, "nearest_neighbours_Å": {"Pd–As": 2.49, "Pd–Sb": 2.62}, "neighbours": {"Pd1": "1 As at 2.49 Å, 2 Sb at 2.68 Å and 7 Pd at 2.77 to 3.15 Å", "Pd2": "1 As at 2.50 Å, 3 Sb (1 at 2.67 and 2 at 2.77 Å) and 6 Pd at 2.86 to 2.97 Å", "Pd3": "3 Sb (1 at 2.63 and 2 at 2.81 Å) and 8 Pd at 2.87 to 3.06 Å", "Pd4": "2 As at 2.58 Å, 1 Sb at 2.62 Å and 7 Pd at 2.77 to 3.06 Å", "Sb": "9 Pd at 2.62 to 2.81 Å", "As": "8 Pd (2 at 2.49, 2 at 2.50 and 4 at 2.58 Å) [distorted AsPd₈ cube]"}, "lowest_mixture_of_other_formulas": [{"formula": "Pd8Sb3", "space_group": "R-3c", "share_of_atoms": 0.6, "formation_energy_eV_per_atom": -0.45, "structure_is_from": "the Materials Project"}, {"formula": "Pd16SbAs5", "space_group": "P-1", "share_of_atoms": 0.4, "formation_energy_eV_per_atom": -0.391}], "energy_above_that_mixture_meV_per_atom": 26}, "structure": {"cell": {"a": 14.511, "b": 4.319, "c": 6.227, "beta": 111.73}, "sites": [["Pd", "4i", 0.0927, 0, 0.4263], ["Pd", "4i", 0.1609, 0, 0.9382], ["Pd", "4i", 0.3075, 0, 0.73], ["Pd", "4i", 0.4776, 0, 0.2022], ["Sb", "4i", 0.3231, 0, 0.3232], ["As", "2a", 0, 0, 0]], "relaxed_in": "r²SCAN", "before_relaxation": {"source": "a calculated one from the Alexandria database", "space_group": "C2/m", "cell": {"a": 14.554, "b": 4.357, "c": 6.307, "beta": 111.94}, "sites": [["Pd", "4i", 0.0926, 0, 0.4284], ["Pd", "4i", 0.1613, 0, 0.9378], ["Pd", "4i", 0.3087, 0, 0.7314], ["Pd", "4i", 0.477, 0, 0.2015], ["Sb", "4i", 0.3225, 0, 0.3249], ["As", "2a", 0, 0, 0]]}}, "notes_on_the_results": {"notes": ["The formation energy is relative to fcc Pd (ferromagnetic in r²SCAN, unlike the real metal; the moments lower it by about 10 meV per atom), rhombohedral Sb and black As (not its usual form).", "The relaxed crystal is itself among the listed phases, one from Alexandria.", "No lower state came from starting with parallel spins."]}, "run_times": {"relaxation_and_ground_state": ["The learned potential PET-MAD, first guess at the structure, which DFT may not use (11 atoms): 14 s on 4 vCPUs (AMD EPYC).", "r²SCAN single point, 2 runs (11 atoms): 23 s (200 k-points, light settings) and 87 s (60 k-points, spin-polarised) on 4 vCPUs (Intel Xeon).", "r²SCAN single point, 3 runs (11 atoms): from 15 s (512 k-points) to 31 s (200 k-points, spin-polarised, light settings) on 16 vCPUs, summing to 63 s.", "r²SCAN relaxation (11 atoms, 243 k-points, 10 steps): 71 s on 16 vCPUs (AMD EPYC).", "r²SCAN single point with band energies (11 atoms, 243 k-points, bands at 338 k-points): 34 s on 16 vCPUs (Intel Xeon).", "r²SCAN single point with density of states (11 atoms, 135 k-points, 1,080-point k-mesh for the density of states): 29 s on 16 vCPUs (Intel Xeon).", "r²SCAN+SOC single point with density of states (11 atoms, 135 k-points, 1,080-point k-mesh for the density of states): 8.3 min on 16 vCPUs (AMD EPYC).", "Together these used 3.2 vCPU-hours."]}}